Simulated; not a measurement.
{"formula": "Na6VO5Br", "space_group": "F-43m", "property": "refractive index and optical absorption", "method": {"name": "r²SCAN by independent particles, moved to HSE06's gap, without excitons, local fields, phonons or spin–orbit coupling", "program": "dft", "known_error": "In our tests on 54 crystals with direct gaps over 1.2 eV, it missed the refractive index measured below the gap by 3% on average, while Abbe numbers were about a quarter too high, and absorption near the edge was often only half the measured."}, "notes": ["The onsets share the error of HSE06's gap. In our tests on 35 oxides of early transition metals to which it gave over 4 eV, HSE06's gap was always wider than the measured one, mostly an edge of absorption, by 1.0 eV on average.", "The remaining notes are on the crystal's structure and ground state.", "In a chromate or an alkali metal's vanadate, the gap in r²SCAN can be too wide, as four were by 15 to 23% in our tests."], "values": {"refractive_index_at_long_wavelengths": 1.67, "electronic_permittivity": 2.78, "refractive_index_at_589_nm": 1.7, "abbe_number": 27, "onset_of_direct_absorption_at_1_per_μm_eV": 4.15, "onset_above_band_gap_eV": 0.03, "onset_of_direct_absorption_at_10_per_μm_eV": 5.68, "direct_absorption_at_589_nm_per_μm": 0, "efficiency_of_an_ideal_solar_cell_0.5_μm_thick_by_direct_absorption_percent": 0.0}, "structure": {"cell": {"a": 9.554}, "sites": [["Na", "24f", 0.2352, 0, 0], ["V", "4c", 0.25, 0.25, 0.25], ["O", "4a", 0, 0, 0], ["O", "16e", 0.3537, 0.3537, 0.3537], ["Br", "4d", 0.75, 0.75, 0.75]], "relaxed_in": "r²SCAN", "starting_structure": "a calculated one, made by putting other elements into a structure from the Materials Project or the Crystallography Open Database and relaxing it with the learned potential PET-OMat"}, "ground_state": {"method": "r²SCAN", "program": "dft", "energy_above_hull_meV_per_atom": 5, "magnetic_order": "none"}, "notes_on_the_results": {"notes": ["Every transition is moved up by 1.10 eV, which makes the least direct gap 4.14 eV, as in HSE06. The band gap in HSE06 is 4.12 eV, and without phonons nothing is absorbed between the two.", "The transition across r²SCAN's least direct gap, at X, is weak: its Kane energy 2|p|²/m is 0.02 eV, as a mean over polarisations. That is summed over the 2 transitions within about 0.03 eV of the lowest. The first transition at that point whose mean Kane energy is 1 eV or more lies 2.26 eV higher.", "Up to 11 eV, the mean ε₂, smoothed by 0.1 eV, has 8 peaks, of which the lowest in energy and the most prominent are 0.56 at 5.0 eV, 4.5 at 5.9 eV, 4.3 at 7.4 eV and 4.9 at 8.4 eV."]}, "run_times": {"this_property": ["HSE06 single point with band energies (13 atoms, 3×3×3 k-mesh, bands at 3 k-points): 19 s on 16 vCPUs (Intel Xeon).", "r²SCAN single point with independent-particle optics (13 atoms, 4×4×4 k-mesh, 102 bands, k·p interpolation between the k-points): 40 s on 4 vCPUs (Intel Xeon).", "r²SCAN single point with independent-particle optics (13 atoms, 4×4×4 k-mesh, 1 k-point for the optics, 28 empty bands): 19 s on 4 vCPUs (Intel Xeon).", "Together these used 9.0 vCPU-minutes."]}}